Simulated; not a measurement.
{"formula": "TiPt4In", "space_group": "Cmcm", "property": "orbital make-up of the electronic states", "method": {"name": "r²SCAN, with Löwdin's projections of the states", "program": "our DFT code", "known_error": "In our tests on 61 crystals, our DFT code and VASP agreed within 0.05 eV on a centre and 1 point on a share nine times in ten, but another choice of orbitals often changes a share by 10 to 60% of itself, and typically moves a centre by 0.1 eV, or by 0.3 for an early metal's d and 0.7 for a metal's p."}, "notes": ["Our DFT code projects the states on free atoms' orbitals, made orthogonal by Löwdin's method, and our own script averages over energy, so counts and shares are approximate.", "A shell's centre is the mean energy of the middle 80% of its filled states, over all its element's atoms, and its marks are the means around their 10% and 90% points. Its count includes its share of the bonds, so a formally empty shell has one too.", "Energies are from the Fermi level, and states are counted down to −12 eV, or −17 for Ti 3d, In 5s and In 5p. A shell may have gaps between its marks, so its centre is a mean and needn't be a level. Weight in a distant band can pull a mark far out, and the centre too.", "Densities of states are of both spins, and are converged to about 5%, except beside narrow peaks and in dips. Those at the Fermi level are averaged over about 0.1 eV, so beside a steep edge they take in its tail.", "The rest of the states lies in shells that aren't named, such as most elements' outer s, or in no orbital, as between the atoms. Most metals' empty p shells aren't projected on, so their neighbours' counts and shares take in part of that weight.", "These states are calculated without spin–orbit coupling, which would split In 5p and Pt 5d."], "values": {"filled_shells": {"Ti 3d": {"electrons_per_atom": 2.7, "centre_eV": -2.83, "lower_mark_eV": -5.9, "upper_mark_eV": -0.5}, "Pt 5d": {"electrons_per_atom": 9.0, "centre_eV": -3.52, "lower_mark_eV": -5.9, "upper_mark_eV": -1.2}, "In 5s": {"electrons_per_atom": 1.2, "centre_eV": -5.61, "lower_mark_eV": -8.4, "upper_mark_eV": -1.4}, "In 5p": {"electrons_per_atom": 2.0, "centre_eV": -3.58, "lower_mark_eV": -7.3, "upper_mark_eV": -0.6}}, "states_at_the_fermi_level_per_eV_per_atom": 0.45, "mean_states_per_eV_per_atom_in_ranges_from_the_fermi_level": {"−1.5 to 0 eV": 0.75, "−0.3 to 0 eV": 0.6, "0 to 0.3 eV": 0.32, "0 to 1.5 eV": 0.69}, "shares_at_the_fermi_level_percent": {"Pt 5d": 54, "Ti 3d": 20, "In 5p": 10, "In 5s": 1, "the rest": 15}, "states_at_the_fermi_level_per_eV_per_atom_of_its_element": {"Ti 3d": 0.55, "Pt 5d": 0.37, "In 5s": 0.025, "In 5p": 0.28}}, "structure": {"cell": {"a": 3.884, "b": 18.891, "c": 5.511}, "sites": [["Ti", "4c", 0, 0.4219, 0.25], ["Pt", "4a", 0, 0, 0], ["Pt", "4c", 0, 0.5701, 0.25], ["Pt", "8f", 0, 0.147, 0.5031], ["In", "4c", 0, 0.7286, 0.25]], "relaxed_in": "r²SCAN", "starting_structure": "a calculated one from the Alexandria database"}, "ground_state": {"method": "r²SCAN", "program": "our DFT code", "energy_above_hull_meV_per_atom": 54, "magnetic_order": "none"}, "notes_on_the_results": {"notes": ["Within 1.5 eV of the Fermi level the density of states, per eV and atom and averaged over about 0.1 eV, is highest (1.65) at +1.40 eV. Within 1.5 eV of the Fermi level it is lowest (0.23) at +0.55 eV."]}, "run_times": {"this_property": ["Our DFT code, r²SCAN single point with density of states (12 atoms, 567 k-points, 3,468-point k-mesh for the density of states): 2.1 min on 16 vCPUs (Intel Xeon)."]}}